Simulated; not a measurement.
{"formula": "BaInSn2Br8", "space_group": "P2/m", "property": "relaxed structure and formation energy", "method": {"name": "r²SCAN+rVV10", "program": "dft"}, "notes": ["The values with spin–orbit coupling rest on a further run, with no atom moved. All the others leave it out.", "The hull is built from a list of measured and predicted phases of these elements, in the same method. Most of those were relaxed by a learned potential and then loosely by DFT, which in a few left the potential's cell as it was.", "The states at the Fermi level are averaged over about 0.1 eV.", "A label such as Br1 counts that element's sites, in the structure's order.", "The formation energy is relative to bcc Ba, fcc In, grey Sn and solid Br₂.", "Our list of phases has no other structure of this formula, so none was compared."], "caution": "Some of these results are doubtful; see the notes after them.", "values": {"formation_energy_eV_per_atom": -1.171, "energy_above_hull_meV_per_atom": 116, "cohesive_energy_eV_per_atom": 3.14, "band_gap_eV": 0.0, "states_at_fermi_level_per_eV_per_atom": 0.22, "unenhanced_sommerfeld_coefficient_mJ_per_K2_per_mol_of_atoms": 0.51, "density_g_per_cm3": 4.37, "volume_Å3_per_atom": 35.72, "magnetic_order": "none", "formation_energy_with_spin_orbit_eV_per_atom": -1.163, "band_gap_with_spin_orbit_eV": 0.0, "states_at_fermi_level_with_spin_orbit_per_eV_per_atom": 0.22, "dimensions_of_bonding": 3, "is_polar": false, "nearest_neighbours_Å": {"In–Br": 2.87, "Sn–Br": 2.93, "Ba–Br": 3.18}, "neighbours": {"Ba": "6 Br (2 at 3.18 and 4 at 3.20 Å) [BaBr₆ octahedron, angles 81 to 99°]", "In": "6 Br (4 at 2.87 and 2 at 2.90 Å) [InBr₆ octahedron]", "Sn": "6 Br (2 at 2.93 and 4 at 2.99 Å) [SnBr₆ octahedron, angles 79 to 96°]", "Br1": "2 Sn at 2.99 Å and 1 Ba at 3.18 Å", "Br2": "1 In at 2.90 Å and 2 Sn at 2.99 Å", "Br3": "1 In at 2.87 Å, 1 Sn at 2.93 Å and 1 Ba at 3.20 Å"}, "lowest_mixture_of_other_formulas": [{"formula": "SnBr2", "space_group": "Pnma", "share_of_atoms": 0.375, "formation_energy_eV_per_atom": -0.832, "structure_is_from": "the Materials Project"}, {"formula": "InBr3", "space_group": "C2/m", "share_of_atoms": 0.333, "formation_energy_eV_per_atom": -1.007, "structure_is_from": "the Materials Project"}, {"formula": "BaBr2", "space_group": "Pnma", "share_of_atoms": 0.25, "formation_energy_eV_per_atom": -2.556, "structure_is_from": "the Materials Project"}, {"formula": "Sn", "share_of_atoms": 0.042}], "energy_above_that_mixture_meV_per_atom": 116}, "structure": {"cell": {"a": 6.808, "b": 8.834, "c": 7.128, "beta": 90.34}, "sites": [["Ba", "1a", 0, 0, 0], ["In", "1b", 0, 0.5, 0], ["Sn", "2l", 0.5, 0.2614, 0.5], ["Br", "2m", 0.2581, 0, 0.6294], ["Br", "2n", 0.243, 0.5, 0.668], ["Br", "4o", 0.2561, 0.2757, 0.1599]], "relaxed_in": "r²SCAN+rVV10", "before_relaxation": {"source": "a calculated one from the Alexandria database", "space_group": "P2/m", "cell": {"a": 7.009, "b": 9.077, "c": 7.266, "beta": 90.51}, "sites": [["Ba", "1a", 0, 0, 0], ["In", "1b", 0, 0.5, 0], ["Sn", "2l", 0.5, 0.2613, 0.5], ["Br", "2m", 0.2808, 0, 0.6504], ["Br", "2n", 0.2671, 0.5, 0.6804], ["Br", "4o", 0.2347, 0.2746, 0.1776]]}}, "notes_on_the_results": {"notes": ["DFT reaches this structure both by itself and after a learned potential has taken the relaxation's first steps. No distortion of lower symmetry was looked for, except any that an order of spins or orbitals brings, so the crystal may be unstable against one.", "Through its 6 Br, Ba shares edges with 2 In, and corners with 8 Sn. Through its 6 Br, In shares edges with 2 Ba, and corners with 8 Sn. Through its 6 Br, Sn shares edges with 2 Sn, and corners with 4 Ba and 4 In.", "No moments survive from a start with parallel spins.", "Its Fermi level lies about 0.3 eV above a gap of about 0.9 eV, with 1 electron between them for every 12 atoms, and about 0.8 eV below a gap of about 0.8 eV, with 1 hole between them for every 12 atoms.", "In our runs, under 1% of the halogen-rich crystals that began from a measured structure were metals without moments. So the real crystal may distort, split its valences or take moments, and have a gap, though HSE06 seldom opened one in such a metal's own structure."], "on_the_method": {"known_error": "On compounds with a large volume per atom in our tests, it missed measured formation enthalpies by 0.06 eV per atom and volumes by 1.7% on average. Its competing phases and elements may have used any of our builds. Put on one zero, their energies agreed within 0.13 meV per atom in nine of ten, but about one magnetic run in fifty ended in another state."}}, "run_times": {"relaxation_and_ground_state": ["The learned potential PET-MAD, first guess at the structure, which DFT may not use (12 atoms): 10 s on 4 vCPUs (Intel Xeon).", "r²SCAN+rVV10 single point, 3 runs (12 atoms): from 10 s (48 k-points, light settings) to 35 s (24 k-points, spin-polarised) on 4 vCPUs (Intel Xeon), summing to 68 s.", "r²SCAN+rVV10 single point (12 atoms, 48 k-points, spin-polarised, light settings): 11 s on 16 vCPUs (Intel Xeon).", "r²SCAN+rVV10 relaxation, 3 runs (12 atoms): from 11 s (36 k-points, 5 steps) to 27 s (200 k-points, 4 steps) on 16 vCPUs (Intel Xeon), summing to 60 s.", "r²SCAN+rVV10 single point with band energies (12 atoms, 96 k-points, bands at 186 k-points): 17 s on 16 vCPUs (Intel Xeon).", "r²SCAN+rVV10 single point with density of states (12 atoms, 54 k-points, 432-point k-mesh for the density of states): 13 s on 16 vCPUs (Intel Xeon).", "r²SCAN+rVV10+SOC single point with density of states (12 atoms, 54 k-points, 432-point k-mesh for the density of states): 47 s on 16 vCPUs (Intel Xeon).", "Together these used 45 vCPU-minutes."]}}